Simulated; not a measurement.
{"formula": "Rh2ZrAl", "space_group": "I4/mmm", "property": "relaxed structure and formation energy", "method": {"name": "r²SCAN", "program": "dft", "known_error": "On alloys and other crystals with few anions or none in our tests, it missed measured formation enthalpies by 0.05 eV per atom and volumes by 1.5% on average. Its competing phases and elements may have used one too. Put on one zero, their energies agreed within 0.13 meV per atom in nine of ten, but about one magnetic run in fifty ended in another state."}, "notes": ["A learned potential took the relaxation's first steps, and DFT finished it. No distortion of lower symmetry was looked for, except any that an order of spins or orbitals brings, so the crystal may be unstable against one.", "The hull is built from a list of measured and predicted phases of these elements, in the same method. Most of those were relaxed by a learned potential and then loosely by DFT, which in a few left the potential's cell as it was.", "In our tests the cohesive energies of 22 transition metals missed by 0.4 eV per atom on average, and a compound carries its elements' errors in proportion.", "The states at the Fermi level are averaged over about 0.1 eV.", "The formation energy is relative to fcc Rh, ω-Zr (lower in r²SCAN than its usual form) and fcc Al."], "caution": "Some of these results are doubtful; see the notes after them.", "structure": {"cell": {"a": 4.277, "c": 6.81}, "sites": [["Rh", "4d", 0, 0.5, 0.25], ["Zr", "2a", 0, 0, 0], ["Al", "2b", 0, 0, 0.5]], "relaxed_in": "r²SCAN", "before_relaxation": {"source": "a calculated one from the Open Quantum Materials Database", "space_group": "I4/mmm", "cell": {"a": 4.298, "c": 6.891}, "sites": [["Rh", "4d", 0, 0.5, 0.25], ["Zr", "2a", 0, 0, 0], ["Al", "2b", 0, 0, 0.5]]}}, "values": {"formation_energy_eV_per_atom": -1.044, "energy_above_hull_meV_per_atom": 0, "cohesive_energy_eV_per_atom": 6.08, "band_gap_eV": 0.0, "states_at_fermi_level_per_eV_per_atom": 0.29, "unenhanced_sommerfeld_coefficient_mJ_per_K2_per_mol_of_atoms": 0.68, "density_g_per_cm3": 8.64, "volume_Å3_per_atom": 15.57, "magnetic_order": "none", "dimensions_of_bonding": 3, "is_polar": false, "nearest_neighbours_Å": {"Rh–Al": 2.73, "Rh–Zr": 2.73}, "neighbours": {"Rh": "4 Zr at 2.73 Å, 4 Al at 2.73 Å and 4 Rh at 3.02 Å", "Zr": "8 Rh at 2.73 Å and 4 Al at 3.02 Å", "Al": "8 Rh at 2.73 Å and 4 Zr at 3.02 Å"}, "lowest_mixture_of_other_formulas": [{"formula": "RhAl", "space_group": "Pm-3m", "share_of_atoms": 0.5, "formation_energy_eV_per_atom": -1.167, "structure_is_from": "the Materials Project"}, {"formula": "ZrRh", "space_group": "Pnma", "share_of_atoms": 0.5, "formation_energy_eV_per_atom": -0.871, "structure_is_from": "the Materials Project"}], "energy_above_that_mixture_meV_per_atom": -25}, "notes_on_the_results": {"notes": ["Learned potentials relaxed some other structures of this formula and put them higher, and DFT didn't calculate them, so one may still be lower. The nearest is in space group Fm-3m, and is estimated to lie about 15 meV per atom higher.", "The relaxed crystal is itself among the listed phases, one from OQMD.", "No lower state came from starting with parallel spins. The first, coarse run had moments, which died in the relaxation."]}, "run_times": {"relaxation_and_ground_state": ["The learned potential PET-MAD, first guess at the structure, which DFT may not use (4 atoms): 13 s on 4 vCPUs (AMD EPYC).", "r²SCAN single point, 4 runs (4 atoms): from 6 s (8×8×8 k-mesh, light settings) to 7 s (8×8×8 k-mesh, spin-polarised, light settings) on 4 vCPUs (AMD EPYC), summing to 27 s.", "r²SCAN relaxation, 2 runs (4 atoms, 600 k-points, spin-polarised, 5 steps): 13 to 15 s each on 4 vCPUs (AMD EPYC).", "r²SCAN relaxation (4 atoms, 3,456 k-points, 4 steps): 8 s on 16 vCPUs (AMD EPYC).", "r²SCAN single point with band energies (4 atoms, 9×9×9 k-mesh, bands at 307 k-points): 11 s on 4 vCPUs (AMD EPYC).", "Together these used 7.4 vCPU-minutes."]}}